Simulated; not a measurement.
{"material": "amorphous Al₂Hf₂O₇ on GaAs", "family": "amorphous insulators on silicon, germanium and other cubic channels", "design": {"channel": "GaAs", "host": "Hf", "guest": "Al", "share": 0.5, "nitrogen": 0}, "what": "one periodic stack of amorphous Al₂Hf₂O₇ and GaAs(001), with two interfaces", "formula": "Al26Ga48Hf26As40O103", "method": "A stack is periodic, with two abrupt interfaces on GaAs(001), and has no native oxide, interlayer, hydrogen or fixed charge. Both of the channel's faces end in Ga. The insulator has just enough extra anions to take the electrons of the faces' cut bonds. The insulator was melted and quenched between the faces by the learned potential PET-MAD, with every mass set to 25 u, under restraints that keep the channel whole, its back bonds free of anions, the anions apart and the film unpolarised. Then r²SCAN relaxed it for up to about eight steps at one k-point, with the channel's inner planes held, and lined up the two sides by the potentials at their atoms. The insulator's edges are medians over 6 cells of the glass alone, which PET-MAD quenched and r²SCAN relaxed. They are from PBE0 with 1/ε∞ of exact exchange, in one snapshot of PET-MAD's zero-point and 300 K vibrations. The channel's edges are HSE06's at r²SCAN's lattice, with the valence edge raised as spin–orbit coupling raises r²SCAN's. The code is our DFT code, but for the channel's lattice and spin–orbit shift and the glass's ε∞, which are VASP's.", "check_against_measurements": {"summary": "This method failed its check, against internal photoemission from one group on 12 channels and photoemission from seven groups on silicon. Between channels, a change in the insulator's conduction edge over the channel's valence edge was 0.68 eV off (root mean square), where 0.5 was allowed and predicting no change gives 0.70. A change of insulator was 0.69 eV off for electrons, against 0.64, and 0.87 for holes, against 0.92. Without silica, both were about twice as far off as predicting no change. Against internal photoemission, the conduction edges of insulators other than silica lay 0.5 eV too low on silicon, on average, and 0.5 eV too high on germanium. Barriers for holes were 0.7 eV too high on average, and Al₂O₃'s and HfO₂'s on silicon 0.9 to 2.3 eV too high. Nine of the alloy channels weren't compared, SiGe among them. The channel's gap, which the barrier for electrons subtracts, is unchecked, as are the density, the permittivity and the bonds.", "properties": {}}, "caveats": ["The potential feels no long-range field, and it sets where the ions near the interface end up, and so the interface's dipole. Melting eight pairs again in r²SCAN moved their mean barriers by up to 0.7 eV, and the standard errors leave that out.", "A stack has a gap if r²SCAN gives it over 0.3 eV at its one k-point. The others are averaged in, and the mean is unsound if they are the majority.", "By our own rule, a cell is partly crystallised if its cations' strongest Bragg peak is over half a perfect crystal's. Glassy ones have 0.15 to 0.4 of it, and some lie between.", "The hybrid's gaps of these glasses can miss those of real films by about 2 eV either way. Silica's is 9.9 eV against a measured 8.9 (Afanas'ev and Stesmans, 2000)."], "against_photoemission": "This very pair wasn't compared. In the check's Al₂O₃ on GaAs, the insulator's conduction edge over the channel's valence edge is 0.12 eV below one group's measured value, and the barrier for holes is 1.19 eV above what follows from that group's gap of the insulator. In the check's AlLaO₃ on GaAs, the insulator's conduction edge over the channel's valence edge is 0.48 eV above one group's measured value, and the barrier for holes is 0.13 eV below what follows from that group's gap of the insulator. This design may miss by another amount.", "this_stack": {"electron_barrier_ev": 2.15, "hole_barrier_ev": 3.261, "r2scan_gap_at_one_k_point_ev": 1.704}, "mean_of_all_stacks": {"electron_barrier_ev": 2.198, "hole_barrier_ev": 3.213, "percent_with_a_gap": 100.0}, "partly_crystallised": false, "strongest_bragg_peak_of_the_cations": 0.179, "mean_atom_of_the_channel_faces": {"bonds_to_insulator_anions": 2.125, "bonds_to_insulator_cations": 0.188, "bonds_along_the_face": 0.0, "share_with_under_four_bonds": 0.062}, "largest_force_left_ev_angstrom": 0.078, "quench_ps": 14.1, "structure_from_learned_potential": {"lattice_angstrom": [[11.336, 0.0, 0.0], [0.0, 11.336, 0.0], [0.0, 0.0, 31.4]], "sites_fractional": [["Ga", 0.0104, 0.0074, 0.4502], ["Ga", 0.276, 0.2481, 0.4511], ["Ga", 0.0334, 0.5232, 0.4503], ["Ga", 0.2347, 0.7443, 0.4544], ["Ga", 0.5395, 0.0439, 0.4489], ["Ga", 0.7626, 0.2548, 0.4509], ["Ga", 0.4884, 0.4592, 0.4597], ["Ga", 0.7909, 0.7773, 0.4653], ["As", 0.1356, 0.3717, 0.4087], ["As", 0.3874, 0.1274, 0.403], ["As", 0.1293, 0.8772, 0.405], ["As", 0.3819, 0.6208, 0.4152], ["As", 0.6319, 0.3803, 0.4068], ["As", 0.8879, 0.1352, 0.4062], ["As", 0.6381, 0.8767, 0.4128], ["As", 0.8777, 0.6303, 0.4106], ["Ga", 0.0067, 0.2583, 0.3606], ["Ga", 0.2529, 0.0001, 0.3604], ["Ga", 0.9983, 0.7526, 0.3619], ["Ga", 0.2585, 0.5036, 0.3637], ["Ga", 0.5087, 0.2577, 0.3596], ["Ga", 0.7536, 0.0006, 0.3632], ["Ga", 0.5038, 0.7522, 0.3663], ["Ga", 0.7547, 0.5084, 0.3624], ["As", 0.125, 0.125, 0.3159], ["As", 0.375, 0.375, 0.3159], ["As", 0.125, 0.625, 0.3159], ["As", 0.375, 0.875, 0.3159], ["As", 0.625, 0.125, 0.3159], ["As", 0.875, 0.375, 0.3159], ["As", 0.625, 0.625, 0.3159], ["As", 0.875, 0.875, 0.3159], ["Ga", 0.0, 0.0, 0.2708], ["Ga", 0.25, 0.25, 0.2708], ["Ga", 0.0, 0.5, 0.2708], ["Ga", 0.25, 0.75, 0.2708], ["Ga", 0.5, 0.0, 0.2708], ["Ga", 0.75, 0.25, 0.2708], ["Ga", 0.5, 0.5, 0.2708], ["Ga", 0.75, 0.75, 0.2708], ["As", 0.125, 0.375, 0.2256], ["As", 0.375, 0.125, 0.2256], ["As", 0.125, 0.875, 0.2256], ["As", 0.375, 0.625, 0.2256], ["As", 0.625, 0.375, 0.2256], ["As", 0.875, 0.125, 0.2256], ["As", 0.625, 0.875, 0.2256], ["As", 0.875, 0.625, 0.2256], ["Ga", 0.0, 0.25, 0.1805], ["Ga", 0.25, 0.0, 0.1805], ["Ga", 0.0, 0.75, 0.1805], ["Ga", 0.25, 0.5, 0.1805], ["Ga", 0.5, 0.25, 0.1805], ["Ga", 0.75, 0.0, 0.1805], ["Ga", 0.5, 0.75, 0.1805], ["Ga", 0.75, 0.5, 0.1805], ["As", 0.125, 0.125, 0.1354], ["As", 0.375, 0.375, 0.1354], ["As", 0.125, 0.625, 0.1354], ["As", 0.375, 0.875, 0.1354], ["As", 0.625, 0.125, 0.1354], ["As", 0.875, 0.375, 0.1354], ["As", 0.625, 0.625, 0.1354], ["As", 0.875, 0.875, 0.1354], ["Ga", 0.0058, 0.9953, 0.0916], ["Ga", 0.2469, 0.2573, 0.0867], ["Ga", 0.9986, 0.499, 0.0873], ["Ga", 0.2454, 0.7532, 0.0904], ["Ga", 0.4972, 0.0023, 0.091], ["Ga", 0.7495, 0.2578, 0.0898], ["Ga", 0.5024, 0.4944, 0.0888], ["Ga", 0.7474, 0.7545, 0.0914], ["As", 0.1071, 0.3651, 0.0371], ["As", 0.392, 0.1362, 0.0443], ["As", 0.1262, 0.8788, 0.0426], ["As", 0.3611, 0.6153, 0.048], ["As", 0.6371, 0.382, 0.0394], ["As", 0.8755, 0.1204, 0.0505], ["As", 0.6182, 0.876, 0.0451], ["As", 0.8729, 0.639, 0.0462], ["Ga", 0.9974, 0.183, 0.9917], ["Ga", 0.2475, 0.0251, 0.0053], ["Ga", 0.9895, 0.7589, 0.9957], ["Ga", 0.2158, 0.5191, 0.9996], ["Ga", 0.5436, 0.2298, 0.9948], ["Ga", 0.7553, 0.9998, 0.0046], ["Ga", 0.4941, 0.7339, 0.0082], ["Ga", 0.7268, 0.5528, 0.9979], ["O", 0.924, 0.6982, 0.6488], ["Hf", 0.0346, 0.6217, 0.5395], ["O", 0.1503, 0.1524, 0.6178], ["O", 0.5536, 0.3101, 0.704], ["Al", 0.6026, 0.6802, 0.6585], ["Al", 0.1233, 0.004, 0.8477], ["Hf", 0.9299, 0.9371, 0.9175], ["O", 0.8946, 0.3657, 0.8344], ["Al", 0.0938, 0.9585, 0.7519], ["O", 0.0013, 0.2627, 0.5638], ["O", 0.9425, 0.5614, 0.7247], ["O", 0.0116, 0.7827, 0.936], ["O", 0.2748, 0.0567, 0.8592], ["O", 0.6011, 0.713, 0.8839], ["O", 0.057, 0.3526, 0.6464], ["O", 0.0953, 0.9109, 0.63], ["O", 0.9061, 0.1262, 0.9466], ["O", 0.5564, 0.4433, 0.6379], ["O", 0.1757, 0.6034, 0.8554], ["Hf", 0.2381, 0.2391, 0.8317], ["O", 0.4676, 0.9206, 0.8844], ["O", 0.4781, 0.0059, 0.5046], ["Hf", 0.1394, 0.1464, 0.5489], ["Al", 0.8422, 0.6352, 0.9022], ["O", 0.8192, 0.8131, 0.5839], ["O", 0.9831, 0.0697, 0.7552], ["Al", 0.3685, 0.3524, 0.5381], ["O", 0.2416, 0.9936, 0.5591], ["O", 0.986, 0.5638, 0.8985], ["Al", 0.5423, 0.2684, 0.8322], ["O", 0.3943, 0.4938, 0.5616], ["O", 0.8277, 0.2274, 0.6154], ["Hf", 0.144, 0.6591, 0.9181], ["O", 0.2906, 0.2219, 0.7725], ["O", 0.2606, 0.51, 0.9402], ["O", 0.7478, 0.286, 0.905], ["O", 0.0788, 0.1431, 0.8266], ["O", 0.6834, 0.3711, 0.5793], ["O", 0.6323, 0.1666, 0.4728], ["Hf", 0.3875, 0.938, 0.8229], ["O", 0.5575, 0.6109, 0.7981], ["Hf", 0.4304, 0.4483, 0.6847], ["O", 0.4022, 0.3113, 0.8513], ["Hf", 0.8863, 0.8115, 0.8158], ["O", 0.3065, 0.0021, 0.9489], ["O", 0.1917, 0.9345, 0.7975], ["O", 0.8901, 0.7179, 0.5116], ["O", 0.9068, 0.5141, 0.5755], ["O", 0.7115, 0.8659, 0.5162], ["O", 0.0159, 0.8226, 0.7644], ["O", 0.6988, 0.6331, 0.6135], ["Hf", 0.8544, 0.0797, 0.7099], ["O", 0.0209, 0.8833, 0.8498], ["O", 0.6004, 0.1302, 0.8468], ["Al", 0.5957, 0.5591, 0.8518], ["O", 0.8671, 0.9025, 0.9777], ["O", 0.7545, 0.5442, 0.8683], ["O", 0.3301, 0.8997, 0.6363], ["Al", 0.4396, 0.8055, 0.6105], ["O", 0.4374, 0.7674, 0.9521], ["O", 0.4759, 0.6513, 0.6189], ["O", 0.1881, 0.9899, 0.7058], ["O", 0.8242, 0.7842, 0.8793], ["O", 0.2078, 0.6524, 0.763], ["O", 0.1479, 0.136, 0.9773], ["Hf", 0.572, 0.5195, 0.5735], ["Al", 0.8449, 0.5718, 0.6242], ["O", 0.6806, 0.0866, 0.5553], ["O", 0.3289, 0.288, 0.6802], ["Al", 0.36, 0.876, 0.922], ["O", 0.1192, 0.6429, 0.9835], ["O", 0.7902, 0.7194, 0.7722], ["O", 0.1273, 0.369, 0.821], ["Al", 0.9124, 0.3794, 0.5397], ["Al", 0.6857, 0.7586, 0.5622], ["O", 0.985, 0.6544, 0.8157], ["O", 0.7414, 0.4351, 0.7457], ["O", 0.5649, 0.4236, 0.5104], ["Hf", 0.5963, 0.0016, 0.6693], ["O", 0.8162, 0.4493, 0.6598], ["Hf", 0.0271, 0.5021, 0.8404], ["Al", 0.5228, 0.6516, 0.927], ["Hf", 0.6731, 0.5988, 0.7492], ["O", 0.9694, 0.3226, 0.7408], ["O", 0.2353, 0.2558, 0.9033], ["O", 0.6245, 0.3973, 0.8383], ["O", 0.804, 0.3073, 0.5061], ["O", 0.1251, 0.6408, 0.4799], ["O", 0.5605, 0.2374, 0.7757], ["O", 0.0344, 0.0403, 0.5089], ["Al", 0.3327, 0.9206, 0.6915], ["O", 0.9824, 0.1175, 0.6661], ["O", 0.6644, 0.1246, 0.9737], ["Hf", 0.682, 0.3151, 0.6439], ["Al", 0.3198, 0.9918, 0.5093], ["O", 0.6147, 0.1478, 0.6344], ["O", 0.9173, 0.9022, 0.6966], ["O", 0.5647, 0.8934, 0.8138], ["Hf", 0.4172, 0.1933, 0.7327], ["Hf", 0.9019, 0.7227, 0.7158], ["O", 0.7305, 0.6935, 0.6966], ["O", 0.783, 0.1815, 0.7755], ["Al", 0.6814, 0.2888, 0.7422], ["O", 0.7728, 0.9935, 0.6472], ["O", 0.6242, 0.6426, 0.5351], ["Hf", 0.9535, 0.2349, 0.7919], ["O", 0.3739, 0.4904, 0.7417], ["Al", 0.2071, 0.1094, 0.9229], ["O", 0.8896, 0.9101, 0.4679], ["Al", 0.7634, 0.3853, 0.8646], ["Hf", 0.3836, 0.6611, 0.759], ["Hf", 0.3669, 0.3836, 0.9116], ["O", 0.9982, 0.4654, 0.5041], ["O", 0.2998, 0.4945, 0.6414], ["O", 0.3452, 0.7668, 0.8141], ["O", 0.6793, 0.0208, 0.7254], ["O", 0.4334, 0.0456, 0.6949], ["Hf", 0.2188, 0.3365, 0.6301], ["O", 0.5565, 0.8343, 0.6563], ["Hf", 0.9168, 0.877, 0.6315], ["Al", 0.9823, 0.2333, 0.6225], ["O", 0.2526, 0.1377, 0.496], ["Al", 0.307, 0.5929, 0.5936], ["O", 0.8058, 0.6062, 0.9532], ["O", 0.4593, 0.3023, 0.9524], ["O", 0.1601, 0.5673, 0.5765], ["O", 0.7712, 0.9467, 0.8196], ["Al", 0.8844, 0.4244, 0.7114], ["O", 0.5342, 0.6068, 0.706], ["O", 0.3554, 0.3655, 0.4811], ["O", 0.4852, 0.5269, 0.8951], ["Al", 0.7589, 0.1501, 0.9275], ["O", 0.9115, 0.0151, 0.583], ["O", 0.0641, 0.8053, 0.5585], ["O", 0.2392, 0.301, 0.5651], ["O", 0.7557, 0.0012, 0.9048], ["Al", 0.7754, 0.0884, 0.6003], ["O", 0.3714, 0.8026, 0.7232], ["O", 0.2904, 0.8596, 0.487], ["Al", 0.1189, 0.0437, 0.6573], ["Hf", 0.6473, 0.884, 0.8703], ["O", 0.7727, 0.2422, 0.6977], ["O", 0.0837, 0.028, 0.9037], ["Hf", 0.6275, 0.2589, 0.5323], ["O", 0.3072, 0.749, 0.5817], ["O", 0.2424, 0.7951, 0.9015], ["Al", 0.6003, 0.9633, 0.5361], ["Hf", 0.6359, 0.0516, 0.7915], ["O", 0.449, 0.0478, 0.7777], ["O", 0.4682, 0.2437, 0.5531], ["Hf", 0.1586, 0.7412, 0.8102], ["Al", 0.1995, 0.8627, 0.5887], ["O", 0.5804, 0.6159, 0.9784], ["Hf", 0.9201, 0.8932, 0.5323], ["O", 0.5565, 0.8612, 0.5755]]}, "structure_after_r2scan": {"lattice_angstrom": [[11.336, 0.0, 0.0], [0.0, 11.336, 0.0], [0.0, 0.0, 31.4]], "sites_fractional": [["Ga", 0.0011, 0.0006, 0.4494], ["Ga", 0.2682, 0.2431, 0.4498], ["Ga", 0.027, 0.5165, 0.4495], ["Ga", 0.2267, 0.7379, 0.454], ["Ga", 0.5319, 0.038, 0.4474], ["Ga", 0.7543, 0.2517, 0.4494], ["Ga", 0.4792, 0.4547, 0.4594], ["Ga", 0.7822, 0.7704, 0.4636], ["As", 0.1309, 0.3683, 0.4078], ["As", 0.3826, 0.1247, 0.402], ["As", 0.124, 0.8731, 0.4047], ["As", 0.3777, 0.6179, 0.4154], ["As", 0.6263, 0.3802, 0.4065], ["As", 0.8831, 0.1326, 0.4058], ["As", 0.6334, 0.873, 0.4118], ["As", 0.8743, 0.6263, 0.4097], ["Ga", 0.0034, 0.2547, 0.3602], ["Ga", 0.2492, 0.9966, 0.3605], ["Ga", 0.9953, 0.7491, 0.3614], ["Ga", 0.2564, 0.5016, 0.3638], ["Ga", 0.5066, 0.2557, 0.3596], ["Ga", 0.7511, 0.9983, 0.363], ["Ga", 0.5004, 0.7494, 0.3659], ["Ga", 0.7523, 0.5055, 0.3619], ["As", 0.125, 0.125, 0.3159], ["As", 0.375, 0.375, 0.3159], ["As", 0.125, 0.625, 0.3159], ["As", 0.375, 0.875, 0.3159], ["As", 0.625, 0.125, 0.3159], ["As", 0.875, 0.375, 0.3159], ["As", 0.625, 0.625, 0.3159], ["As", 0.875, 0.875, 0.3159], ["Ga", 0.0, 0.0, 0.2708], ["Ga", 0.25, 0.25, 0.2708], ["Ga", 0.0, 0.5, 0.2708], ["Ga", 0.25, 0.75, 0.2708], ["Ga", 0.5, 0.0, 0.2708], ["Ga", 0.75, 0.25, 0.2708], ["Ga", 0.5, 0.5, 0.2708], ["Ga", 0.75, 0.75, 0.2708], ["As", 0.125, 0.375, 0.2256], ["As", 0.375, 0.125, 0.2256], ["As", 0.125, 0.875, 0.2256], ["As", 0.375, 0.625, 0.2256], ["As", 0.625, 0.375, 0.2256], ["As", 0.875, 0.125, 0.2256], ["As", 0.625, 0.875, 0.2256], ["As", 0.875, 0.625, 0.2256], ["Ga", 0.0, 0.25, 0.1805], ["Ga", 0.25, 0.0, 0.1805], ["Ga", 0.0, 0.75, 0.1805], ["Ga", 0.25, 0.5, 0.1805], ["Ga", 0.5, 0.25, 0.1805], ["Ga", 0.75, 0.0, 0.1805], ["Ga", 0.5, 0.75, 0.1805], ["Ga", 0.75, 0.5, 0.1805], ["As", 0.125, 0.125, 0.1354], ["As", 0.375, 0.375, 0.1354], ["As", 0.125, 0.625, 0.1354], ["As", 0.375, 0.875, 0.1354], ["As", 0.625, 0.125, 0.1354], ["As", 0.875, 0.375, 0.1354], ["As", 0.625, 0.625, 0.1354], ["As", 0.875, 0.875, 0.1354], ["Ga", 0.0054, 0.9948, 0.091], ["Ga", 0.2465, 0.2558, 0.0867], ["Ga", 0.9998, 0.4966, 0.0875], ["Ga", 0.2451, 0.7522, 0.09], ["Ga", 0.497, 0.001, 0.0905], ["Ga", 0.748, 0.2573, 0.0896], ["Ga", 0.5014, 0.4936, 0.0885], ["Ga", 0.7481, 0.7524, 0.0912], ["As", 0.1035, 0.3586, 0.037], ["As", 0.3867, 0.131, 0.0432], ["As", 0.1204, 0.8723, 0.0414], ["As", 0.3562, 0.6101, 0.0471], ["As", 0.6324, 0.3766, 0.0384], ["As", 0.87, 0.1163, 0.0497], ["As", 0.6142, 0.8688, 0.0445], ["As", 0.8704, 0.6323, 0.046], ["Ga", 0.9883, 0.172, 0.9895], ["Ga", 0.2413, 0.0183, 0.0045], ["Ga", 0.9816, 0.7504, 0.994], ["Ga", 0.2094, 0.5131, 0.9989], ["Ga", 0.5371, 0.2217, 0.9941], ["Ga", 0.7508, 0.9912, 0.0044], ["Ga", 0.49, 0.7264, 0.007], ["Ga", 0.7219, 0.5471, 0.9976], ["O", 0.9105, 0.686, 0.6476], ["Hf", 0.0249, 0.6133, 0.5385], ["O", 0.1347, 0.1419, 0.6164], ["O", 0.5386, 0.295, 0.702], ["Al", 0.5882, 0.667, 0.6571], ["Al", 0.1104, 0.992, 0.846], ["Hf", 0.9191, 0.9259, 0.9162], ["O", 0.8801, 0.3551, 0.8321], ["Al", 0.0798, 0.9452, 0.7505], ["O", 0.9893, 0.2536, 0.5624], ["O", 0.9287, 0.5471, 0.7225], ["O", 0.0019, 0.7717, 0.9335], ["O", 0.262, 0.0439, 0.8569], ["O", 0.5871, 0.6997, 0.8818], ["O", 0.0411, 0.3402, 0.6455], ["O", 0.0816, 0.9, 0.6281], ["O", 0.8957, 0.1124, 0.9448], ["O", 0.5451, 0.4346, 0.6368], ["O", 0.1628, 0.5911, 0.8536], ["Hf", 0.2246, 0.227, 0.8306], ["O", 0.455, 0.9084, 0.8826], ["O", 0.4693, 0.998, 0.5026], ["Hf", 0.1288, 0.1383, 0.5476], ["Al", 0.8308, 0.6227, 0.9012], ["O", 0.8101, 0.7988, 0.5819], ["O", 0.9684, 0.0553, 0.7537], ["Al", 0.3557, 0.3434, 0.5367], ["O", 0.2311, 0.9861, 0.5578], ["O", 0.974, 0.5507, 0.8971], ["Al", 0.5285, 0.2556, 0.8304], ["O", 0.3837, 0.4843, 0.5597], ["O", 0.8145, 0.2153, 0.614], ["Hf", 0.1336, 0.6471, 0.9166], ["O", 0.2763, 0.2069, 0.7714], ["O", 0.2507, 0.4986, 0.9389], ["O", 0.7373, 0.2697, 0.9023], ["O", 0.0649, 0.1308, 0.8251], ["O", 0.6701, 0.3585, 0.5781], ["O", 0.6249, 0.1607, 0.4701], ["Hf", 0.374, 0.9241, 0.8212], ["O", 0.5431, 0.5968, 0.7968], ["Hf", 0.4174, 0.434, 0.6832], ["O", 0.3892, 0.2999, 0.8496], ["Hf", 0.8722, 0.7982, 0.8142], ["O", 0.2972, 0.9909, 0.9476], ["O", 0.1781, 0.9212, 0.7956], ["O", 0.8824, 0.7097, 0.5089], ["O", 0.8945, 0.5058, 0.5739], ["O", 0.7011, 0.8555, 0.5147], ["O", 0.0031, 0.8089, 0.7623], ["O", 0.6856, 0.6224, 0.612], ["Hf", 0.8407, 0.067, 0.7087], ["O", 0.0063, 0.8734, 0.8475], ["O", 0.5837, 0.1158, 0.8445], ["Al", 0.5824, 0.5461, 0.8508], ["O", 0.8614, 0.8927, 0.9769], ["O", 0.7404, 0.53, 0.8687], ["O", 0.3161, 0.8881, 0.6343], ["Al", 0.4273, 0.7946, 0.6088], ["O", 0.4306, 0.7576, 0.951], ["O", 0.4623, 0.6402, 0.6169], ["O", 0.1728, 0.9759, 0.704], ["O", 0.8108, 0.7689, 0.8768], ["O", 0.1936, 0.6378, 0.761], ["O", 0.1385, 0.1251, 0.9757], ["Hf", 0.5615, 0.509, 0.5717], ["Al", 0.8316, 0.5612, 0.6229], ["O", 0.6683, 0.076, 0.5534], ["O", 0.3141, 0.2754, 0.6784], ["Al", 0.3499, 0.8637, 0.921], ["O", 0.112, 0.6354, 0.982], ["O", 0.7767, 0.7049, 0.7704], ["O", 0.114, 0.3565, 0.8197], ["Al", 0.9018, 0.3718, 0.5385], ["Al", 0.6752, 0.7482, 0.5607], ["O", 0.9711, 0.6413, 0.814], ["O", 0.7258, 0.4224, 0.7432], ["O", 0.5574, 0.4147, 0.509], ["Hf", 0.5815, 0.9901, 0.6672], ["O", 0.8026, 0.4374, 0.6578], ["Hf", 0.0138, 0.49, 0.8391], ["Al", 0.5128, 0.6386, 0.9262], ["Hf", 0.6583, 0.5858, 0.7476], ["O", 0.9533, 0.3071, 0.739], ["O", 0.2245, 0.2425, 0.902], ["O", 0.612, 0.3841, 0.8364], ["O", 0.7936, 0.301, 0.5048], ["O", 0.1187, 0.6319, 0.479], ["O", 0.5453, 0.2241, 0.7739], ["O", 0.0242, 0.0324, 0.508], ["Al", 0.3183, 0.9078, 0.6898], ["O", 0.9669, 0.1028, 0.6642], ["O", 0.6569, 0.1145, 0.9733], ["Hf", 0.6685, 0.3039, 0.6425], ["Al", 0.3107, 0.9864, 0.5081], ["O", 0.6026, 0.1355, 0.6319], ["O", 0.8993, 0.8891, 0.6954], ["O", 0.5506, 0.8784, 0.812], ["Hf", 0.4017, 0.1798, 0.7311], ["Hf", 0.8882, 0.7087, 0.7143], ["O", 0.7159, 0.6787, 0.695], ["O", 0.7685, 0.1697, 0.7742], ["Al", 0.667, 0.2751, 0.7407], ["O", 0.7565, 0.9791, 0.6451], ["O", 0.6136, 0.6326, 0.5335], ["Hf", 0.9392, 0.2228, 0.7906], ["O", 0.3613, 0.476, 0.7402], ["Al", 0.1968, 0.0963, 0.9217], ["O", 0.88, 0.9036, 0.4664], ["Al", 0.7499, 0.3722, 0.8631], ["Hf", 0.3695, 0.6471, 0.7571], ["Hf", 0.3562, 0.3701, 0.9108], ["O", 0.988, 0.4572, 0.5026], ["O", 0.2881, 0.4832, 0.64], ["O", 0.3312, 0.753, 0.8119], ["O", 0.663, 0.0117, 0.7234], ["O", 0.4178, 0.0334, 0.6926], ["Hf", 0.203, 0.3275, 0.6292], ["O", 0.5422, 0.822, 0.6548], ["Hf", 0.9028, 0.8659, 0.6301], ["Al", 0.9686, 0.2204, 0.6207], ["O", 0.2422, 0.1315, 0.4945], ["Al", 0.2968, 0.5826, 0.5923], ["O", 0.8006, 0.6049, 0.9533], ["O", 0.4514, 0.2909, 0.951], ["O", 0.1496, 0.5568, 0.5754], ["O", 0.7558, 0.9325, 0.8175], ["Al", 0.8702, 0.4104, 0.7093], ["O", 0.519, 0.5947, 0.7044], ["O", 0.3448, 0.3623, 0.4797], ["O", 0.4748, 0.5129, 0.8944], ["Al", 0.7474, 0.1359, 0.9263], ["O", 0.8964, 0.004, 0.5818], ["O", 0.0556, 0.7965, 0.5563], ["O", 0.2281, 0.2925, 0.5644], ["O", 0.7436, 0.9871, 0.9034], ["Al", 0.7593, 0.0773, 0.5993], ["O", 0.3559, 0.7888, 0.7212], ["O", 0.2824, 0.8542, 0.4858], ["Al", 0.1047, 0.0322, 0.6557], ["Hf", 0.6336, 0.8708, 0.8686], ["O", 0.7581, 0.2295, 0.6962], ["O", 0.0735, 0.0155, 0.9022], ["Hf", 0.6168, 0.2478, 0.5303], ["O", 0.2957, 0.7388, 0.5796], ["O", 0.2334, 0.7821, 0.8998], ["Al", 0.5892, 0.9521, 0.5344], ["Hf", 0.6213, 0.037, 0.7895], ["O", 0.4352, 0.0318, 0.7753], ["O", 0.4556, 0.2327, 0.5489], ["Hf", 0.1453, 0.7272, 0.8081], ["Al", 0.1895, 0.854, 0.5873], ["O", 0.5744, 0.607, 0.9773], ["Hf", 0.9108, 0.8841, 0.5309], ["O", 0.545, 0.8502, 0.5738]]}, "definitions": "The barrier for holes is the channel's valence edge less the insulator's, and that for electrons is the insulator's conduction edge less the channel's. By our own rule, the glass's valence edge passes over one filled level for every 20 anions, which in oxides usually puts it 0.2 to 0.7 eV under the highest, and with nitrogen can put it further. Its conduction edge passes over up to as many empty levels that are spread over fewer than ten atoms.", "run_times": ["r²SCAN and HSE06 on the channel's crystal in our DFT code (8 atoms): 46 s on 16 vCPUs (Intel Xeon).", "melt, quench and vibrations of the glass with PET-MAD, 6 runs (110 atoms): 1,183 to 3,055 s each on 4 vCPUs (AMD EPYC, Intel Xeon).", "r²SCAN relaxation of the glass in our DFT code, 6 runs (110 atoms): 103 to 421 s each on 16 vCPUs (AMD EPYC, Intel Xeon).", "levels of the glass in our DFT code, once with HSE06 and twice with dielectric-dependent PBE0, 6 runs (110 atoms): 289 to 497 s each on 16 vCPUs (AMD EPYC).", "melt and quench of the insulator on the channel with PET-MAD, 10 runs (243 atoms): 482 to 1,352 s each on 16 vCPUs (AMD EPYC, Intel Xeon).", "r²SCAN relaxation of the stack in our DFT code, 10 runs (243 atoms): 328 to 723 s each on 16 vCPUs (AMD EPYC, Intel Xeon)."]}